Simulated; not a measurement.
{"formula": "TlMnScSe3", "space_group": "Cmcm", "property": "Bader charges", "method": {"name": "r²SCAN+rVV10, with Bader's analysis of the density", "program": "our DFT code", "known_error": "In our tests on over 100 crystals, our DFT code's and VASP's mean charges of an element differed by 0.01 e in the median, and by about 0.3 e at most, in perchlorates, where our DFT code's match a calculation with all the electrons."}, "notes": ["A Bader charge is not an oxidation state: in a salt it's usually smaller, and in an alloy it also counts how the atoms share the space.", "Our own script averages the atoms' charges, and gives any maximum of the density on a bond between two like atoms of a non-metal or metalloid to those atoms.", "The values leave out spin–orbit coupling.", "The remaining notes are on the crystal's structure and ground state.", "Without a U, the gap in r²SCAN+rVV10 of a compound with moments on an open d shell can be several times too narrow.", "r²SCAN+rVV10 can choose the wrong magnetic order, or give one to a crystal that really has none."], "values": {"mean_charges_e": {"Tl": 0.61, "Mn": 1.01, "Sc": 1.79, "Se": -1.14}, "mean_basin_volumes_Å3": {"Tl": 29.2, "Mn": 13.1, "Sc": 10.9, "Se": 31.8}}, "structure": {"cell": {"a": 3.945, "b": 14.312, "c": 10.529}, "sites": [["Tl", "4c", 0, 0.2554, 0.25], ["Mn", "4c", 0, 0.5472, 0.25], ["Sc", "4a", 0, 0, 0], ["Se", "4c", 0, 0.9397, 0.25], ["Se", "8f", 0, 0.3718, 0.5446]], "relaxed_in": "r²SCAN+rVV10", "starting_structure": "a calculated one from the Alexandria database"}, "ground_state": {"method": "r²SCAN+rVV10", "program": "our DFT code", "energy_above_hull_meV_per_atom": 30, "magnetic_order": "antiferromagnetic"}, "run_times": {"this_property": ["Our DFT code, r²SCAN+rVV10 single point with Bader charges (24 atoms, 72 k-points, spin-polarised): 66 s on 16 vCPUs (Intel Xeon)."]}}